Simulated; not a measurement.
{"series": "ZrO2 with 2n Y on cation sites and n W on cation sites, in a cell of 32 formula units, stress-free", "what_changes": "the number n", "about": "These values are gathered from the members' own records, and the series may have further members that aren't given here. A pair of members is compared in the methods that have both. The methods disagree on it if two put it in opposite orders, each by more than any stated margin, and it's otherwise too close to tell if one is within that margin. Signs are counted likewise. A percentage is null where the mean size is within the margin. Agreement between methods doesn't show that they're right.", "quantities": [{"quantity": "the monoclinic (P2₁/c) phase's energy over the polar phase's, in meV per formula unit", "methods_and_checks": ["DFT, from structures that the learned potential PET-MAD proposed. Each semilocal functional has its own relaxations, and any other method is a single point on those of r²SCAN+rVV10. The nearest checks against measurements follow, for r²SCAN+rVV10. The tetragonal phase's energy over the monoclinic's at 0 K, against the heats of that change in hot HfO2 and ZrO2: 28% too high on 2 values (mark 30%); the change is 98% off. This missed our marks. Whether the dopants with which one lab found a high remanent polarisation (Y, La, Sr, Ba, Nd, Sm and Er) favour polar over monoclinic HfO2, at 6.25%, more than those with a low one (Al, Ga, In, Mg, Co and Ni): 42 of 42 pairs go the right way. This met our marks. The order within either group wasn't tested. Which way HfO2's phases move with more Y, Sr, Ba, Mg or Ce, against experiment: 5 of 6 go the right way. This met our marks. The wrong one is Mg's."], "members": [{"member": "n = 0 (Zr32O64)", "r²SCAN+rVV10": -34.2, "r²SCAN": -50.4, "PBEsol": -52.7, "LDA": -39.5, "HSE06": -62.7, "RPA@r²SCAN": -39.3}, {"member": "n = 1 (Zr29Y2WO64)", "r²SCAN+rVV10": -26.7, "r²SCAN": -42.2, "PBEsol": -45.1, "LDA": -32.2, "HSE06": -53.1}, {"member": "n = 2 (Zr26Y4W2O64)", "r²SCAN+rVV10": -27.5, "r²SCAN": -40.3, "PBEsol": -46.2, "LDA": -36.1, "HSE06": -50.3}], "agreement": {"margin": 2.0, "all methods": {"on_each_member's_sign": {"agree": 3, "disagree": 0}, "on_each_pair's_order": {"agree": 2, "disagree": 1}}, "r²SCAN against r²SCAN+rVV10": {"on_each_member's_sign": {"agree": 3, "disagree": 0}, "on_each_pair's_order": {"agree": 2, "disagree": 0, "too_close_to_tell": 1}, "mean_difference": -14.8, "mean_absolute_difference_as_percent_of_the_mean_size": 50.3, "mean_absolute_difference_in_changes_between_members_as_percent_of_their_mean_size": 45.3}, "PBEsol against r²SCAN+rVV10": {"on_each_member's_sign": {"agree": 3, "disagree": 0}, "on_each_pair's_order": {"agree": 2, "disagree": 0, "too_close_to_tell": 1}, "mean_difference": -18.5, "mean_absolute_difference_as_percent_of_the_mean_size": 62.9, "mean_absolute_difference_in_changes_between_members_as_percent_of_their_mean_size": 4.0}, "LDA against r²SCAN+rVV10": {"on_each_member's_sign": {"agree": 3, "disagree": 0}, "on_each_pair's_order": {"agree": 2, "disagree": 0, "too_close_to_tell": 1}, "mean_difference": -6.47, "mean_absolute_difference_as_percent_of_the_mean_size": 21.9, "mean_absolute_difference_in_changes_between_members_as_percent_of_their_mean_size": 44.0}, "HSE06 against r²SCAN+rVV10": {"on_each_member's_sign": {"agree": 3, "disagree": 0}, "on_each_pair's_order": {"agree": 2, "disagree": 0, "too_close_to_tell": 1}, "mean_difference": -25.9, "mean_absolute_difference_as_percent_of_the_mean_size": 87.9, "mean_absolute_difference_in_changes_between_members_as_percent_of_their_mean_size": 76.0}}}, {"quantity": "the tetragonal (P4₂/nmc) phase's energy over the polar phase's, in meV per formula unit", "methods_and_checks": ["DFT, from structures that the learned potential PET-MAD proposed. Each semilocal functional has its own relaxations, and any other method is a single point on those of r²SCAN+rVV10. The nearest checks against measurements follow, for r²SCAN+rVV10. The tetragonal phase's energy over the monoclinic's at 0 K, against the heats of that change in hot HfO2 and ZrO2: 28% too high on 2 values (mark 30%); the change is 98% off. This missed our marks. Whether the dopants with which one lab found a high remanent polarisation (Y, La, Sr, Ba, Nd, Sm and Er) favour polar over monoclinic HfO2, at 6.25%, more than those with a low one (Al, Ga, In, Mg, Co and Ni): 42 of 42 pairs go the right way. This met our marks. The order within either group wasn't tested. Which way HfO2's phases move with more Y, Sr, Ba, Mg or Ce, against experiment: 5 of 6 go the right way. This met our marks. The wrong one is Mg's."], "members": [{"member": "n = 0 (Zr32O64)", "r²SCAN+rVV10": 26.8, "r²SCAN": 30.4, "PBEsol": 26.0, "LDA": 10.1, "HSE06": 31.7, "RPA@r²SCAN": 24.3}, {"member": "n = 1 (Zr29Y2WO64)", "r²SCAN+rVV10": 7.8, "r²SCAN": 11.2, "PBEsol": 2.6, "LDA": -12.0, "HSE06": 11.9}, {"member": "n = 2 (Zr26Y4W2O64)", "note": "Its own record lists a doubt. The cell that is listed as tetragonal is so only on average. It has distorted with the cell's own period, and only 69% of the Hf and Zr that could have eight bonds keep them. An undistorted tetragonal phase would lie higher.", "r²SCAN+rVV10": -26.1, "r²SCAN": -23.6, "PBEsol": -22.9, "LDA": -34.6, "HSE06": -24.8}], "agreement": {"margin": 2.0, "all methods": {"on_each_member's_sign": {"agree": 2, "disagree": 1}, "on_each_pair's_order": {"agree": 3, "disagree": 0}}, "r²SCAN against r²SCAN+rVV10": {"on_each_member's_sign": {"agree": 3, "disagree": 0}, "on_each_pair's_order": {"agree": 3, "disagree": 0}, "mean_difference": 3.17, "mean_absolute_difference_as_percent_of_the_mean_size": 15.7, "mean_absolute_difference_in_changes_between_members_as_percent_of_their_mean_size": 2.1}, "PBEsol against r²SCAN+rVV10": {"on_each_member's_sign": {"agree": 3, "disagree": 0}, "on_each_pair's_order": {"agree": 3, "disagree": 0}, "mean_difference": -0.933, "mean_absolute_difference_as_percent_of_the_mean_size": 15.2, "mean_absolute_difference_in_changes_between_members_as_percent_of_their_mean_size": 15.9}, "LDA against r²SCAN+rVV10": {"on_each_member's_sign": {"agree": 2, "disagree": 1}, "on_each_pair's_order": {"agree": 3, "disagree": 0}, "mean_difference": -15.0, "mean_absolute_difference_as_percent_of_the_mean_size": 74.1, "mean_absolute_difference_in_changes_between_members_as_percent_of_their_mean_size": 21.4}, "HSE06 against r²SCAN+rVV10": {"on_each_member's_sign": {"agree": 3, "disagree": 0}, "on_each_pair's_order": {"agree": 3, "disagree": 0}, "mean_difference": 3.43, "mean_absolute_difference_as_percent_of_the_mean_size": 17.0, "mean_absolute_difference_in_changes_between_members_as_percent_of_their_mean_size": 6.8}}}, {"quantity": "the polar phase's gap, in eV", "methods_and_checks": ["DFT, from structures that the learned potential PET-MAD proposed. Each semilocal functional has its own relaxations, and any other method is a single point on those of r²SCAN+rVV10. The gap counts a defect's level. The nearest checks against measurements follow. The HSE06 gap, against a film of Hf0.5Zr0.5O2: 6% too high on 1 value (mark 10%). This met our marks."], "members": [{"member": "n = 0 (Zr32O64)", "r²SCAN+rVV10": 4.4, "r²SCAN": 4.4, "PBEsol": 3.87, "LDA": 3.9, "HSE06": 5.52, "G₀W₀@r²SCAN": 5.76}, {"member": "n = 1 (Zr29Y2WO64)", "r²SCAN+rVV10": 2.96, "r²SCAN": 2.99, "PBEsol": 2.59, "LDA": 2.56, "HSE06": 4.01}, {"member": "n = 2 (Zr26Y4W2O64)", "r²SCAN+rVV10": 2.82, "r²SCAN": 2.85, "PBEsol": 2.44, "LDA": 2.39, "HSE06": 3.84}], "agreement": {"margin": 0.03, "all methods": {"on_each_member's_sign": {"agree": 3, "disagree": 0}, "on_each_pair's_order": {"agree": 3, "disagree": 0}}, "r²SCAN against r²SCAN+rVV10": {"on_each_member's_sign": {"agree": 3, "disagree": 0}, "on_each_pair's_order": {"agree": 3, "disagree": 0}, "mean_difference": 0.02, "mean_absolute_difference_as_percent_of_the_mean_size": 0.6, "mean_absolute_difference_in_changes_between_members_as_percent_of_their_mean_size": 1.9}, "PBEsol against r²SCAN+rVV10": {"on_each_member's_sign": {"agree": 3, "disagree": 0}, "on_each_pair's_order": {"agree": 3, "disagree": 0}, "mean_difference": -0.427, "mean_absolute_difference_as_percent_of_the_mean_size": 12.6, "mean_absolute_difference_in_changes_between_members_as_percent_of_their_mean_size": 10.1}, "LDA against r²SCAN+rVV10": {"on_each_member's_sign": {"agree": 3, "disagree": 0}, "on_each_pair's_order": {"agree": 3, "disagree": 0}, "mean_difference": -0.443, "mean_absolute_difference_as_percent_of_the_mean_size": 13.1, "mean_absolute_difference_in_changes_between_members_as_percent_of_their_mean_size": 6.3}, "HSE06 against r²SCAN+rVV10": {"on_each_member's_sign": {"agree": 3, "disagree": 0}, "on_each_pair's_order": {"agree": 3, "disagree": 0}, "mean_difference": 1.06, "mean_absolute_difference_as_percent_of_the_mean_size": 31.3, "mean_absolute_difference_in_changes_between_members_as_percent_of_their_mean_size": 6.3}}}, {"quantity": "the barrier to uniform reversal by the tetragonal structure, in meV per formula unit", "methods_and_checks": ["DFT, from structures that the learned potential PET-MAD proposed. Each semilocal functional has its own relaxations, and any other method is a single point on those of r²SCAN+rVV10. A barrier is its top over the starting state, so it leaves out the larger climb from any lower structure on the way. Barriers have no measured values. The nearest checks against measurements follow, for r²SCAN+rVV10. The steepest slope of a uniform reversal's energy against its polarisation, on the route where it's least, against the coercive fields along c of (111) HfO2 films with Ce, Y or Zr: 7.7 times as large on 5 values (mark 50%). This missed our marks. Films switch by nuclei and moving walls."], "members": [{"member": "n = 0 (Zr32O64)", "r²SCAN+rVV10": 42.2, "r²SCAN": 40.8, "PBEsol": 41.5, "LDA": 39.0, "HSE06": 41.1, "RPA@r²SCAN": 45.6}, {"member": "n = 1 (Zr29Y2WO64)", "note": "Its own record lists a doubt. In PBEsol the band by the tetragonal structure settled on another way than in r²SCAN+rVV10, so its top (37.0 meV per formula unit) isn't counted as this route's barrier.", "r²SCAN+rVV10": 31.5, "r²SCAN": 29.3, "LDA": 36.7, "HSE06": 27.9}, {"member": "n = 2 (Zr26Y4W2O64)", "note": "Its own record lists a doubt. In r²SCAN+rVV10 the band by the tetragonal structure passes through a structure 26 meV per formula unit below both polar states. The barrier that is given counts from the start, and the climb out of that structure is larger.", "r²SCAN+rVV10": 18.4, "r²SCAN": 13.7, "PBEsol": 20.2, "LDA": 23.1, "HSE06": 11.7}], "agreement": {"margin": 2.0, "all methods": {"on_each_member's_sign": {"agree": 3, "disagree": 0}, "on_each_pair's_order": {"agree": 3, "disagree": 0}}, "r²SCAN against r²SCAN+rVV10": {"on_each_member's_sign": {"agree": 3, "disagree": 0}, "on_each_pair's_order": {"agree": 3, "disagree": 0}, "mean_difference": -2.77, "mean_absolute_difference_as_percent_of_the_mean_size": 9.0, "mean_absolute_difference_in_changes_between_members_as_percent_of_their_mean_size": 13.9}, "LDA against r²SCAN+rVV10": {"on_each_member's_sign": {"agree": 3, "disagree": 0}, "on_each_pair's_order": {"agree": 3, "disagree": 0}, "mean_difference": 2.23, "mean_absolute_difference_as_percent_of_the_mean_size": 14.2, "mean_absolute_difference_in_changes_between_members_as_percent_of_their_mean_size": 35.3}, "HSE06 against r²SCAN+rVV10": {"on_each_member's_sign": {"agree": 3, "disagree": 0}, "on_each_pair's_order": {"agree": 3, "disagree": 0}, "mean_difference": -3.8, "mean_absolute_difference_as_percent_of_the_mean_size": 12.4, "mean_absolute_difference_in_changes_between_members_as_percent_of_their_mean_size": 23.5}, "PBEsol against r²SCAN+rVV10": {"on_each_member's_sign": {"agree": 2, "disagree": 0}, "on_each_pair's_order": {"agree": 1, "disagree": 0}, "mean_difference": 0.55, "mean_absolute_difference_as_percent_of_the_mean_size": 4.1, "mean_absolute_difference_in_changes_between_members_as_percent_of_their_mean_size": 10.5}}}, {"quantity": "the barrier to uniform reversal across the cation planes, in meV per formula unit", "methods_and_checks": ["DFT, from structures that the learned potential PET-MAD proposed. Each semilocal functional has its own relaxations, and any other method is a single point on those of r²SCAN+rVV10. A barrier is its top over the starting state, so it leaves out the larger climb from any lower structure on the way. Barriers have no measured values. The nearest checks against measurements follow, for r²SCAN+rVV10. The steepest slope of a uniform reversal's energy against its polarisation, on the route where it's least, against the coercive fields along c of (111) HfO2 films with Ce, Y or Zr: 7.7 times as large on 5 values (mark 50%). This missed our marks. Films switch by nuclei and moving walls."], "members": [{"member": "n = 0 (Zr32O64)", "r²SCAN+rVV10": 129.1, "r²SCAN": 142.4, "PBEsol": 134.8, "LDA": 130.7, "HSE06": 163.8, "RPA@r²SCAN": 144.0}, {"member": "n = 1 (Zr29Y2WO64)", "r²SCAN+rVV10": 128.8, "r²SCAN": 141.6, "PBEsol": 133.9, "LDA": 130.7, "HSE06": 162.5}, {"member": "n = 2 (Zr26Y4W2O64)", "r²SCAN+rVV10": 152.9, "r²SCAN": 163.9, "PBEsol": 156.4, "LDA": 144.6, "HSE06": 188.1}], "agreement": {"margin": 2.0, "all methods": {"on_each_member's_sign": {"agree": 3, "disagree": 0}, "on_each_pair's_order": {"agree": 2, "disagree": 0, "too_close_to_tell": 1}}, "r²SCAN against r²SCAN+rVV10": {"on_each_member's_sign": {"agree": 3, "disagree": 0}, "on_each_pair's_order": {"agree": 2, "disagree": 0, "too_close_to_tell": 1}, "mean_difference": 12.4, "mean_absolute_difference_as_percent_of_the_mean_size": 9.0, "mean_absolute_difference_in_changes_between_members_as_percent_of_their_mean_size": 9.5}, "PBEsol against r²SCAN+rVV10": {"on_each_member's_sign": {"agree": 3, "disagree": 0}, "on_each_pair's_order": {"agree": 2, "disagree": 0, "too_close_to_tell": 1}, "mean_difference": 4.77, "mean_absolute_difference_as_percent_of_the_mean_size": 3.5, "mean_absolute_difference_in_changes_between_members_as_percent_of_their_mean_size": 9.1}, "LDA against r²SCAN+rVV10": {"on_each_member's_sign": {"agree": 3, "disagree": 0}, "on_each_pair's_order": {"agree": 2, "disagree": 0, "too_close_to_tell": 1}, "mean_difference": -1.6, "mean_absolute_difference_as_percent_of_the_mean_size": 2.9, "mean_absolute_difference_in_changes_between_members_as_percent_of_their_mean_size": 42.3}, "HSE06 against r²SCAN+rVV10": {"on_each_member's_sign": {"agree": 3, "disagree": 0}, "on_each_pair's_order": {"agree": 2, "disagree": 0, "too_close_to_tell": 1}, "mean_difference": 34.5, "mean_absolute_difference_as_percent_of_the_mean_size": 25.2, "mean_absolute_difference_in_changes_between_members_as_percent_of_their_mean_size": 6.2}}}, {"quantity": "the barrier on the lowest free path found, in meV per formula unit", "methods_and_checks": ["DFT, from structures that the learned potential PET-MAD proposed. Each semilocal functional has its own relaxations, and any other method is a single point on those of r²SCAN+rVV10. A barrier is its top over the starting state, so it leaves out the larger climb from any lower structure on the way. On a free path the rows of atoms needn't reverse in step, so its barrier depends on the cell's size. The main method is r²SCAN+rVV10. The other methods have only the saddle that is highest in the main one. Barriers have no measured values. The nearest checks against measurements follow, for r²SCAN+rVV10. The steepest slope of a uniform reversal's energy against its polarisation, on the route where it's least, against the coercive fields along c of (111) HfO2 films with Ce, Y or Zr: 7.7 times as large on 5 values (mark 50%). This missed our marks. Films switch by nuclei and moving walls."], "members": [{"member": "n = 0 (Zr32O64)", "note": "Its rows are in step at its top.", "r²SCAN+rVV10": 42.2, "r²SCAN": 40.8, "PBEsol": 41.6, "LDA": 38.3, "HSE06": 40.9}, {"member": "n = 1 (Zr29Y2WO64)", "r²SCAN+rVV10": 23.5, "r²SCAN": 20.4, "PBEsol": 24.1, "LDA": 23.3, "HSE06": 18.3}, {"member": "n = 2 (Zr26Y4W2O64)", "note": "Its own record lists a doubt. In PET-MAD the free path passes through a structure 20 meV per formula unit below both polar states. The barrier that is given counts from the start, and the climb out of that structure is larger. On the free path HSE06 has only a point at the r²SCAN+rVV10 top, and is much lower there. Its own top may lie elsewhere on that path and be higher.", "r²SCAN+rVV10": 12.7, "r²SCAN": 7.8, "PBEsol": 14.0, "LDA": 18.6, "HSE06": 5.0}], "agreement": {"margin": 2.0, "all methods": {"on_each_member's_sign": {"agree": 3, "disagree": 0}, "on_each_pair's_order": {"agree": 3, "disagree": 0}}, "r²SCAN against r²SCAN+rVV10": {"on_each_member's_sign": {"agree": 3, "disagree": 0}, "on_each_pair's_order": {"agree": 3, "disagree": 0}, "mean_difference": -3.13, "mean_absolute_difference_as_percent_of_the_mean_size": 12.0, "mean_absolute_difference_in_changes_between_members_as_percent_of_their_mean_size": 11.9}, "PBEsol against r²SCAN+rVV10": {"on_each_member's_sign": {"agree": 3, "disagree": 0}, "on_each_pair's_order": {"agree": 3, "disagree": 0}, "mean_difference": 0.433, "mean_absolute_difference_as_percent_of_the_mean_size": 3.2, "mean_absolute_difference_in_changes_between_members_as_percent_of_their_mean_size": 6.4}, "LDA against r²SCAN+rVV10": {"on_each_member's_sign": {"agree": 3, "disagree": 0}, "on_each_pair's_order": {"agree": 3, "disagree": 0}, "mean_difference": 0.6, "mean_absolute_difference_as_percent_of_the_mean_size": 12.8, "mean_absolute_difference_in_changes_between_members_as_percent_of_their_mean_size": 33.2}, "HSE06 against r²SCAN+rVV10": {"on_each_member's_sign": {"agree": 3, "disagree": 0}, "on_each_pair's_order": {"agree": 3, "disagree": 0}, "mean_difference": -4.73, "mean_absolute_difference_as_percent_of_the_mean_size": 18.1, "mean_absolute_difference_in_changes_between_members_as_percent_of_their_mean_size": 21.7}}}, {"quantity": "the polarisation that reverses by the tetragonal structure, in μC/cm²", "methods_and_checks": ["DFT, from structures that the learned potential PET-MAD proposed. Each semilocal functional has its own relaxations, and any other method is a single point on those of r²SCAN+rVV10. The nearest checks against measurements follow, for r²SCAN+rVV10. The polarisation by the tetragonal route, against spontaneous ones inferred from Y-doped HfO2 films: 12% off on 3 values (mark 20%). This met our marks. That polarisation, against √3 times the remanent one of (111) HfO2 films with Ce, Y or Zr: 2.1 times as large on 5 values (mark 20%); the changes are 46% off; 2 of 2 go the right way. This missed our marks. A remanent value counts only the part of a film that is polar and switches."], "members": [{"member": "n = 0 (Zr32O64)", "r²SCAN+rVV10": 53.7, "r²SCAN": 51.7, "PBEsol": 54.5, "LDA": 56.4}, {"member": "n = 1 (Zr29Y2WO64)", "r²SCAN+rVV10": 52.5, "r²SCAN": 50.0, "PBEsol": 53.2, "LDA": 55.4}, {"member": "n = 2 (Zr26Y4W2O64)", "r²SCAN+rVV10": 48.9, "r²SCAN": 42.9, "PBEsol": 49.7, "LDA": 52.7}], "agreement": {"margin": 0.3, "all methods": {"on_each_member's_sign": {"agree": 3, "disagree": 0}, "on_each_pair's_order": {"agree": 3, "disagree": 0}}, "r²SCAN against r²SCAN+rVV10": {"on_each_member's_sign": {"agree": 3, "disagree": 0}, "on_each_pair's_order": {"agree": 3, "disagree": 0}, "mean_difference": -3.5, "mean_absolute_difference_as_percent_of_the_mean_size": 6.8, "mean_absolute_difference_in_changes_between_members_as_percent_of_their_mean_size": 83.3}, "PBEsol against r²SCAN+rVV10": {"on_each_member's_sign": {"agree": 3, "disagree": 0}, "on_each_pair's_order": {"agree": 3, "disagree": 0}, "mean_difference": 0.767, "mean_absolute_difference_as_percent_of_the_mean_size": 1.5, "mean_absolute_difference_in_changes_between_members_as_percent_of_their_mean_size": 2.1}, "LDA against r²SCAN+rVV10": {"on_each_member's_sign": {"agree": 3, "disagree": 0}, "on_each_pair's_order": {"agree": 3, "disagree": 0}, "mean_difference": 3.13, "mean_absolute_difference_as_percent_of_the_mean_size": 6.1, "mean_absolute_difference_in_changes_between_members_as_percent_of_their_mean_size": 22.9}}}, {"quantity": "the polarisation that reverses across the cation planes, in μC/cm²", "methods_and_checks": ["DFT, from structures that the learned potential PET-MAD proposed. Each semilocal functional has its own relaxations, and any other method is a single point on those of r²SCAN+rVV10. The nearest checks against measurements follow, for r²SCAN+rVV10. The polarisation by the tetragonal route, against spontaneous ones inferred from Y-doped HfO2 films: 12% off on 3 values (mark 20%). This met our marks. That polarisation, against √3 times the remanent one of (111) HfO2 films with Ce, Y or Zr: 2.1 times as large on 5 values (mark 20%); the changes are 46% off; 2 of 2 go the right way. This missed our marks. A remanent value counts only the part of a film that is polar and switches."], "members": [{"member": "n = 0 (Zr32O64)", "r²SCAN+rVV10": 66.5, "r²SCAN": 67.8, "PBEsol": 66.2, "LDA": 66.1}, {"member": "n = 1 (Zr29Y2WO64)", "r²SCAN+rVV10": 66.8, "r²SCAN": 68.5, "PBEsol": 66.7, "LDA": 66.4}, {"member": "n = 2 (Zr26Y4W2O64)", "r²SCAN+rVV10": 69.9, "r²SCAN": 73.3, "PBEsol": 69.7, "LDA": 68.8}], "agreement": {"margin": 0.3, "all methods": {"on_each_member's_sign": {"agree": 3, "disagree": 0}, "on_each_pair's_order": {"agree": 2, "disagree": 0, "too_close_to_tell": 1}}, "r²SCAN against r²SCAN+rVV10": {"on_each_member's_sign": {"agree": 3, "disagree": 0}, "on_each_pair's_order": {"agree": 2, "disagree": 0, "too_close_to_tell": 1}, "mean_difference": 2.13, "mean_absolute_difference_as_percent_of_the_mean_size": 3.1, "mean_absolute_difference_in_changes_between_members_as_percent_of_their_mean_size": 61.8}, "PBEsol against r²SCAN+rVV10": {"on_each_member's_sign": {"agree": 3, "disagree": 0}, "on_each_pair's_order": {"agree": 2, "disagree": 0, "too_close_to_tell": 1}, "mean_difference": -0.2, "mean_absolute_difference_as_percent_of_the_mean_size": 0.3, "mean_absolute_difference_in_changes_between_members_as_percent_of_their_mean_size": 5.9}, "LDA against r²SCAN+rVV10": {"on_each_member's_sign": {"agree": 3, "disagree": 0}, "on_each_pair's_order": {"agree": 2, "disagree": 0, "too_close_to_tell": 1}, "mean_difference": -0.633, "mean_absolute_difference_as_percent_of_the_mean_size": 0.9, "mean_absolute_difference_in_changes_between_members_as_percent_of_their_mean_size": 20.6}}}]}